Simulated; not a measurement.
{"formula": "Nb2Ir2GaSb", "space_group": "I-42d", "property": "point defect", "of": {"defect": "N on Sb's site"}, "method": {"name": "r²SCAN supercell at one k-point, searched from several starting structures in PBEsol, corrected for its size, and set against HSE06's band edges", "program": "VASP 6.6.1, with our DFT code for the band edges and the permittivity, and pydefect 0.10.1 for the correction"}, "notes": ["Charges from +2 to −2 were calculated, in a supercell of 60 atoms whose images lie 11.4 Å apart. There, at one mean-value k-point, away from Γ, VASP relaxed 19 defect structures with PBEsol, and then, with r²SCAN, the best at each charge that the defect held. A relaxation stops, often at its first step in the second functional, once it is predicted to gain under 4 meV more in the first or 8 meV in the second, and that gain is counted. One that runs out of steps may have up to 50 meV left. The size correction (after Kumagai and Oba) uses a static permittivity of 28, from our DFT code's perturbation theory with r²SCAN. That functional gives this crystal a direct gap of only 0.55 eV, so the permittivity is a rough one, from a coarse k-mesh that avoids the points of high symmetry.", "N₂ is taken as no richer than at 1000 K and 1 bar, and all else is at 0 K.", "An electron that might trap itself beside it wasn't sought. Only the nearest neighbours are listed, so longer bonds may be left out.", "The remaining notes are on the crystal's structure and ground state.", "In an intermetallic compound, boride, carbide or silicide of a transition metal, the gap in r²SCAN can be too wide as well as too narrow."], "caution": "Some of these results are doubtful; see the notes after them.", "values": {"host_band_gap_eV": 0.97, "stable_charges": null, "transition_levels": [{"charges": "-1/-2", "above_valence_band_eV": null, "below_conduction_band_eV": null}], "formation_energy_with_fermi_level_at_valence_band_top_eV": {"-1": null, "-2": 7.58}, "formation_energy_with_fermi_level_in_mid_gap_eV": null, "growth_for_these_energies": {"favours_the_defect": "most", "chemical_potentials_from_elements_at_0_K_eV": {"N": -1.84, "Sb": -0.74}, "in_equilibrium_with": ["solid NbIrGa from OQMD", "solid Ir₃Ga₅ from the Materials Project", "solid NbIr₃ from the Materials Project", "solid NbN from the Materials Project"]}}, "structure": {"cell": {"a": 6.107, "c": 12.198}, "sites": [["Nb", "8c", 0, 0, 0.2445], ["Ir", "8d", 0.2458, 0.25, 0.125], ["Ga", "4a", 0, 0, 0], ["Sb", "4b", 0, 0, 0.5]], "relaxed_in": "r²SCAN", "starting_structure": "a calculated one from the Open Quantum Materials Database"}, "ground_state": {"method": "r²SCAN", "program": "our DFT code", "energy_above_hull_meV_per_atom": 0, "magnetic_order": "none"}, "notes_on_the_results": {"notes": ["Aligned by the mean electrostatic potential, HSE06's valence-band top lies 0.26 eV below r²SCAN's, and its conduction-band bottom 0.17 eV above r²SCAN's, whose gap is 0.54 eV with the supercell's settings. These values leave out spin–orbit coupling, which narrows the ground state's gap by 0.02 eV. Unless it is said below, a deep level stays put while those edges move, so its depth changes by that edge's shift.", "The level (−1/−2) isn't settled: at a charge of −1, its hole might trap itself in so polar a crystal, and no distortion that would trap it was calculated. Whatever that state's energy, the charges 0 and −2 cross 0.69 eV above the valence-band top and 0.28 eV below the conduction-band bottom.", "At a charge of 0, it has 4 Ir at 2.40 to 2.87 Å and 6 Nb at 2.75 to 3.21 Å, where Sb had 4 Ir at 2.66 Å and 6 Nb at 3.05 to 3.12 Å, and lies 0.3 Å off the site. At a charge of −2, it has 4 Nb at 1.96 to 3.24 Å and 2 Ir at 2.14 to 2.18 Å, where Sb had 4 Ir at 2.66 Å and 6 Nb at 3.05 to 3.12 Å (of which 2 Nb are now 3.34 to 4.13 Å away and 2 Ir are now 3.40 to 3.50 Å away), and lies 1.1 Å off the site.", "These further numbers aren't settled. A state at a charge of −1 isn't counted, since a carrier might trap itself more deeply. If it is counted, then by r²SCAN's own states, at 0, −1 and −2, (0/−1) lies 0.38 eV below the conduction-band bottom, and (−1/−2) lies 0.18 eV below the conduction-band bottom.", "Whether a charge more positive than −1 is stable isn't known, since that turns on an energy that this method can't give.", "These numbers aren't settled, and are only for information. The charges that came out stable are 0 and −2. With the Fermi level at the valence-band top, the formation energy came out at 6.19 eV at a charge of 0 and 7.54 eV or less at −1. A bound isn't a run's energy, but that of the next charge with a weakly bound carrier added. Counted from the valence-band top, the runs put the level (0/−2) at 0.69 eV. In mid-gap the formation energy came out at 6.19 eV."], "on_the_method": {"known_error": "This sort of defect wasn't checked systematically, but donors' levels deeper than 0.1 eV were 0.4 eV from measured ones on average, and anion vacancies' 0.6 eV; formation energies were 0.5 eV off for Schottky and Frenkel pairs, nearly all in halides, and a like calculation of neutral oxygen vacancies was 0.8 eV off."}}, "run_times": {"this_property": ["Our DFT code, r²SCAN single point (12 atoms, 36 k-points): 15 s on 4 vCPUs (Intel Xeon).", "Our DFT code, HSE06 single point with band energies (12 atoms, 75 k-points, bands at 4 k-points): 89 s on 16 vCPUs (AMD EPYC).", "Our DFT code, r²SCAN single point with band energies (12 atoms, 75 k-points, bands at 4 k-points): 15 s on 4 vCPUs (Intel Xeon).", "Our DFT code, r²SCAN DFPT permittivity and Born charges with their ground state (12 atoms, 32 k-points): 17 min on 4 vCPUs (Intel Xeon).", "Our DFT code, r²SCAN DFPT Γ-point phonons with their ground state (12 atoms, 32 k-points): 15 min on 16 vCPUs (Intel Xeon).", "pydefect, finite-size charge corrections, 17 runs: 2 s each on 4 vCPUs (AMD EPYC), summing to 34 s.", "Its runs, timed or not, include those on the perfect crystal, and any on an element, but not those behind its hull of competing phases."]}}